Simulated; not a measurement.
{"formula": "Y2Ti2O7", "space_group": "Fd-3m", "property": "the elastic constants, and the bulk, shear and Young's moduli, in a hybrid", "method": {"name": "small strains in a hybrid, starting from the crystal as relaxed in r²SCAN0", "program": "dft", "run_in": "r²SCAN0", "as_run": ["The DFT code strained the relaxed crystal in r²SCAN0. Its stresses are corrected for a coarse k-mesh by runs of r²SCAN."], "in_general": "The crystal is strained slightly along each independent direction, in the hybrid that relaxed it and its own magnetic order. Each cell's atoms are relaxed on a coarse k-mesh, and r²SCAN's change of stress on a fine one corrects for that, except in a magnetic or correlated insulator, or where a strain nearly closes r²SCAN's gap. The moduli are Hill's means at 0 K. The DFT code relaxes the crystal and each strained cell's atoms, and gives the stresses. Our own scripts combine them and fit the constants."}, "notes": ["The DFT code strained the relaxed crystal in r²SCAN0. Its stresses are corrected for a coarse k-mesh by runs of r²SCAN."], "structure": {"origin_choice": 2, "cell": {"a": 10.037}, "sites": [["Y", "16c", 0, 0, 0], ["Ti", "16d", 0.5, 0.5, 0.5], ["O", "8a", 0.125, 0.125, 0.125], ["O", "48f", 0.4209, 0.125, 0.125]], "relaxed_in": "r²SCAN0", "starting_structure": "a measured one from the Crystallography Open Database"}, "values": {"bulk_modulus_in_GPa": 218, "shear_modulus_in_GPa": 120, "Young's_modulus_in_GPa": 305}, "notes_on_the_results": {"notes": ["Elastic constants in GPa (atoms relaxed under strains of about 1%): C₁₁ = 390, C₁₂ = 133, C₄₄ = 115.", "A polycrystal, by Hill's mean: bulk modulus 218 GPa, shear modulus 120 GPa, Young's modulus 305 GPa, Poisson's ratio 0.27.", "Held at the hybrid's lattice and not its own, and with its atoms relaxed, r²SCAN gives a bulk modulus of 218 GPa and a shear modulus of 115 GPa."]}, "run_times": {"this_calculation": ["r²SCAN relaxation in a fixed cell for the elastic constants (22 atoms, 4×4×4 k-mesh, 3 steps): 17 s on 4 vCPUs (AMD EPYC).", "r²SCAN relaxation in a fixed cell for the elastic constants, 2 runs (22 atoms, 4×4×4 k-mesh, 5 steps): 20 to 23 s each on 16 vCPUs.", "r²SCAN0 relaxation in a fixed cell for the elastic constants, 2 runs (22 atoms, 16 k-points, 4 steps): 79 s to 4.2 min each on 16 vCPUs.", "r²SCAN single point for the elastic constants, 4 runs (22 atoms): from 6 s (16 k-points) to 26 s (4×4×4 k-mesh) on 4 vCPUs, summing to 58 s.", "Together these used 1.7 vCPU-hours."]}}